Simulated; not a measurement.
{"formula": "Gd2Ni2Al", "space_group": "Immm", "property": "plasma frequency and Fermi velocity", "method": {"name": "r²SCAN", "program": "The DFT code and BoltzTraP2 26.3.1", "known_error": "In our tests on 28 metals, its plasma frequencies missed the measured ones by 13% in the median and were mostly too high, most of all in the magnets Fe and FeSn, at 1.7 and 2.6 times the measured."}, "notes": ["BoltzTraP2 interpolated the bands from 774 irreducible k-points. The sums over the Fermi surface are at 300 K, without spin–orbit coupling. The plasma frequency is Drude's, unscreened. All electrons are taken to have one mean free path λ, which isn't calculated. Correlations that make electrons heavier are left out.", "These are the figures of the magnetic order that is given, and can change much with that order.", "The remaining notes are on the crystal's structure and ground state.", "r²SCAN can choose the wrong magnetic order in a metal."], "caution": "The crystal's structure or ground state is in some doubt; see the notes after the results.", "values": {"plasma_frequency_eV": 3.26, "rms_fermi_velocity_1e5_m_per_s": 3.32, "resistivity_times_mean_free_path_1e-16_ohm_m2": 16.5, "lowest_plasma_frequency_eV": 2.67, "highest_plasma_frequency_eV": 3.81, "resistivity_times_mean_free_path_along_best_axis_1e-16_ohm_m2": 14.4, "resistivity_times_mean_free_path_along_worst_axis_1e-16_ohm_m2": 20.8}, "structure": {"cell": {"a": 4.172, "b": 5.379, "c": 8.435}, "sites": [["Gd", "4i", 0, 0, 0.2986], ["Ni", "4g", 0, 0.2624, 0], ["Al", "2b", 0, 0.5, 0.5]], "relaxed_in": "r²SCAN", "starting_structure": "a calculated one from the Materials Project"}, "ground_state": {"method": "r²SCAN", "program": "dft", "energy_above_hull_meV_per_atom": 0, "magnetic_order": "antiferromagnetic", "kind_of_order_is_decided_in_this_method": false}, "notes_on_the_results": {"notes": ["The plasma frequency is 3.81 eV along a, 3.21 along c and 2.67 along b, with a root mean square of 3.26. On their own k-mesh, these sums have 0.70 states per eV and atom at the Fermi level.", "The resistivity times λ is 14.4 × 10⁻¹⁶ Ω m² along a, 15.6 along c and 20.8 along b, with a harmonic mean of 16.5.", "The remaining notes are on the crystal's structure and ground state.", "The magnetic order is undecided, since the lowest states are too close to rank with confidence."]}, "run_times": {"this_property": ["r²SCAN single point with band energies, 6 runs (10 atoms, 576 k-points, spin-polarised): from 29 s (bands at 115 k-points) to 50 s (bands at 387 k-points) on 16 vCPUs (AMD EPYC), summing to 4.1 min.", "BoltzTraP2, band interpolation and Boltzmann transport, 3 runs (10 atoms, 12 bands): from 3 s (115 irreducible k-points) to 7 s (774 irreducible k-points) on 4 vCPUs (AMD EPYC), summing to 15 s.", "Together these used 66 vCPU-minutes."]}}